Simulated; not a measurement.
{"title": "Selective deposition: RuO₄ [ruthenium tetroxide] on a layer of the inhibitor nPrCOOH [butanoic acid] on bare TiN(100)", "layer": {"each_molecule_binds_by": "nPrCOOH → C₄H₇O₂* + ½ H₂", "molecules_in_the_full_cell": 10, "molecules_per_nm2": 5.6, "note": "The layer is taken as given here, whether or not it would form and last at a process's temperature."}, "notation": "A star marks what is bound to the surface, and an inhibitor's group is written as its formula in square brackets.", "series": [{"series": "Selective deposition: RuO₄ [ruthenium tetroxide] on a layer of nPrCOOH [butanoic acid] on each surface", "what_changes": "the surface"}, {"series": "Selective deposition: each precursor on a layer of nPrCOOH [butanoic acid] on bare TiN(100)", "what_changes": "the precursor"}, {"series": "Selective deposition: RuO₄ [ruthenium tetroxide] on a layer of each inhibitor on bare TiN(100)", "what_changes": "the inhibitor"}], "method": {"slab": "The slab was cut from the bulk crystal, with 4 atomic layers. The lowest 2 are held at the bulk's places. Its pattern was then repeated in a wider cell. Learned potentials proposed the layer's packing. For this record DFT relaxed all but the 80 held atoms of the slab's 290 (Ti₈₀C₄₀H₇₀N₈₀O₂₀), in a periodic cell of 13.36 by 13.36 Å at 90° (1.78 nm²) that is 27.5 Å high. Those atoms and that height are the full layer's.", "dft": "Plane-wave PAW DFT, with a cutoff of 540 eV (around which the plane waves fade out), a 2×2 mesh of k-points shifted from Γ by 0.5 and 0.5 of a step, Gaussian smearing of 0.2 eV and a dipole correction. Each gas is one molecule in a box, at the same cutoff. Structures were converged on r²SCAN+rVV10's own forces, to 0.05 eV/Å, or at worst 0.1, unless a doubt says otherwise, by our optimiser, in which a learned potential only chooses the next point. Each energy is then a single point with a search for lower electronic states, magnetic ones included. The values in optB88-vdW and rev-vdW-DF2 are such single points on r²SCAN+rVV10's structures, and not those methods' own minima or saddles.", "search": "The structures were proposed by the potential PET-MAD (PET-MAD-S 1.6, learned from r²SCAN without spin), with D3(BJ) added. For binding, the whole precursor was dropped on the layer from up to 32 starts, and the lowest were briefly annealed with the layer. A reaction's own start counts as bound too, unless the potential's way in to it has a hump that would hinder it. A lower start behind such a hump is noted, or listed as a reaction if it binds by over 1.8 eV. Each search's energies count from the lowest, in DFT, of a few forms of the layer alone, among them any lower one that it had itself made. These reactions were searched, unless a note says otherwise: the sort that is fastest on the clean face and up to two others, at the roomiest places that the layer leaves, and the likeliest of a few sorts of attack on the inhibitor. For each, the precursor was lowered into the layer from up to 32 starts, held with its bonds half made, and annealed. The lowest structures were climbed to saddles, or scanned along those bonds. Where the top was low, the precursor was also drawn back out by stages, to look for a higher point on its way in. DFT then converged the best path's top and its products, but didn't follow the path between them. A saddle has a negative curvature in DFT along the reacting bonds, and may have soft unstable motions besides. Where none was reached, the top is a structure that springs held, without the springs' energy, which can lie above or below the true saddle. Where the way in has a top too, the values are for the one whose free energy at 500 K is estimated to be higher, and each rate takes whichever is higher by its own method and temperature. A second learned potential also annealed some of the best structures, and its structure is used where DFT found that clearly lower. A lower pose or path, or another reaction altogether, may exist.", "warnings": "The optimiser's points go through the program's interface for dynamics, which can warn of a trajectory's energy whenever the search jumps to an unrelated structure. A real change of electronic state at a given structure shows against its single point, and is then listed as a doubt.", "states": "All of these are r²SCAN+rVV10's, unless a key names another method. An atom's number is its place in the cell, and a bonded neighbour is any atom within about 1.3 times the sum of the covalent radii, which at a saddle can be a mere contact. Energies count from the surface before the step, with any arriving gas far away. Atoms' moments are Hirshfeld's. The dipole is the whole cell's, and is positive where its positive end is on top. The room above a site is the mean distance to the inhibitors' nearest heavy atom from points 1.5, 3 and 4.5 Å above it, each counted up to 6 Å. Positions are those of the precursor and the atoms that hold it, with the vacuum along +z.", "rates": "Rates are by transition-state theory, from each named method's energies on r²SCAN+rVV10's structures, with a value for each temperature. The spread is the range of the methods' logarithms. rev-vdW-DF2 and optB88-vdW are close kin, so their agreement shows little. Gases are ideal, with their translation, rigid rotation, symmetry number and spin. Estimated vibrations come from a rule of ours, which turns a gas's rigid motions into soft vibrations and is fitted to calculated ones, so their prefactors are only typical ones. On 919 calculated states, most of them outside that fit, it misses the free energy's thermal part by 12% on average (about 13-fold in a rate at 280 °C), and by far more with bulky ligands, so it's shifted to match a like calculated state where there is one. Every site is taken to cover 0.2 nm², to match the calculated one, to ignore its neighbours and to trap each molecule that strikes it while it's empty. Desorption follows from that by detailed balance. “At once” marks a constant over kT/h, about 10¹³ s⁻¹, where this theory fails and no spread is given. A reaction's rate is how fast an unreacted site is converted for good, if that were its only reaction. A product can fall back until its by-product leaves, or until a further step uses it up, which is assumed to take a second. Only the time that a site spends unreacted is counted, so a rate can exceed that step's. The rate includes the wait for a molecule, so it can't exceed the collisions, and methods that all reach that limit may still differ on the barrier. Tunnelling, other conformers and a weakly bound molecule's free gliding are left out, so the spread isn't the whole error. These are single steps on an ideal face, and not rates of growth."}, "known_errors": ["This method's transition states missed our check against measurements: r²SCAN+rVV10 put 18 of 19, mostly of small molecules on silicon and metals, lower against the gas than experiments do, and was off by 0.38 eV on average (76% of their mean size, or 3.7 decades in a rate at 250 °C), and rev-vdW-DF2 by 0.30 eV (59%). A second check judged r²SCAN+rVV10's mean errors by pass marks that we fixed beforehand. Its measurements are mostly of small molecules, and its desorptions mostly of weakly bound ones, near 200 K. The 55 free-energy barriers to desorption from metals were 22% off, mostly too high, which passes, but is no better than guessing one value for all (rev-vdW-DF2 was 30% off, mostly too low, and misses). Without Au and Ag r²SCAN+rVV10's error is 32%, which would miss. The 31 on bare oxides and graphite were 18% off, which passes (rev-vdW-DF2 was 29% off, and misses). The 20 prefactors of desorption were 1.5 decades off, mostly too high, which only just passes, but is no better than guessing one value for all. The 16 free-energy barriers to a first reaction on metals were 26% off, mostly too low, which misses (rev-vdW-DF2 was 26% off, mostly too low, and misses). The 14 free-energy barriers to a layer's decomposition on metals were 51% off, mostly too high, which misses, and is no better than guessing one value for all (rev-vdW-DF2 was 50% off, and misses). The worst was four times too high, in a perfect layer that left its fragments no free site, and 3 more layers gave no value. The 10 chances that a precursor reacts at a collision were 4.2 decades off, too high in 8, which misses, and is no better than guessing one value for all (rev-vdW-DF2 was 4.0 decades off, too high in 8, and misses). About half of those references are our estimates from the dose that saturates a face, whereas the calculation is for its best site. The 12 chances that H₂ or CH₄ reacts at a collision with a metal were 1.6 decades off, too high in 12, which passes (rev-vdW-DF2 was 1.0 decades off, too high in 10, and passes). The 43 full layers' densities were 27% off, which misses. On metals the outcome was right for 42 of 43 molecules that react on heating, and 18 of 27 that leave whole, which misses. Another 5 of its slowest cases hadn't ended. No rate was checked for a precursor of Mo, Ru or Hf, on a native oxide, or for any precursor on a layer.", "The layer is one packing in a small periodic cell, on an ideal slab, and a missing molecule repeats in every cell. A real layer has a range of gaps, and boundaries and dirt, and can spread aside to make room. A co-reactant can also change it, as by hydrolysing a silane's remaining ligands. So these numbers don't say whether a real film grows. No barrier in a layer has been checked against a measurement.", "Forty cases on layers were searched again, from another seed and with twice the effort. In r²SCAN+rVV10, 76 bound states moved by 0.06 eV on average (5% of the binding), and three were lower by 0.2 to 0.9 eV. 126 reactions' tops moved by 0.15 eV (13% of their mean distance from the gas's level): 12 were lower by 0.2 to 1.3 eV, and 14 higher by 0.2 to 1.0. So the fastest rate at 250 °C moved over a hundredfold on 17 of 75 faces. Both searches share their potentials and their rules for sites, and can miss the same path.", "Outside the rates, energies are electronic ones, extrapolated to no smearing, with no zero-point, thermal or entropy terms and no spin–orbit coupling. They hold for this slab and coverage, and the slab's size wasn't varied for this case.", "These are calculated steps on ideal slabs, and no forecast of whether or where a film grows, even where the methods agree. A rule that we built on such steps called 22 of 50 published cases of selective deposition rightly (44%), where always saying “no selectivity” gets 25."], "on_the_full_layer": {"the_layer_alone": {"room_above_the_roomiest_site_Å": 2.3, "work_function_eV": 3.05, "dipole_e_Å": -0.56}, "binding": {"doubts": ["Some of these results are doubtful; see the notes after them."], "value": {"quantity": "adsorption energy of the whole precursor, which is negative where it binds", "eV": {"r²SCAN+rVV10": -1.28, "optB88-vdW": -1.21, "rev-vdW-DF2": -0.98}, "agreement": "The slab's 3 methods with dispersion agree on the sign, and span 0.30 eV, or 23% of r²SCAN+rVV10's value."}, "held_by": "the charge that it has traded with the surface, with no bond or hydrogen bond, going by distances", "shortest_distances_Å": {"its O to an inhibitor's H": 2.24}, "height_of_its_Ru_above_the_undisturbed_layer's_highest_heavy_atom_Å": 0.6, "bader_charge_of_the_bound_molecule_e": -0.67, "notes": ["rev-vdW-DF2's values are less sure, since the program warned of the bound precursor (density in vacuum)."], "notes_on_the_results": {"doubts": ["The bound precursor is partly or wholly an ion, with no bond to the face or the layer. Such ions repel, so this binding holds only for about one to a cell, and doesn't show that they would fill the sites. No hybrid checked that transfer of charge, which semilocal functionals tend to overstate."]}}, "reactions": [{"sort": "scission of its Ru–O bond", "equation": "RuO₄ → RuO₃* + O*", "outcome": "Its products didn't keep their bonds as DFT relaxed them."}, {"sort": "an attack at a C–H bond of the inhibitor's, whose carbon is bonded to C", "equation": "[C₄H₆O₂]H* + RuO₄ → [C₄H₆O₂]ORuO₂(OH)*", "outcome": "DFT converged a saddle. On the way in between the inhibitors, the potential found no hump that lay above both its own top of the reaction and a level 1.1 eV under the gas.", "doubts": ["Some of these results are doubtful; see the notes after them."], "values": [{"quantity": "energy of the saddle, from the layer and the gas apart", "eV": {"r²SCAN+rVV10": 0.1, "optB88-vdW": 0.27, "rev-vdW-DF2": 0.5}, "agreement": "The slab's 3 methods with dispersion agree on the sign, and span 0.40 eV, about a value near zero."}, {"quantity": "barrier, from the bound precursor to the saddle", "eV": {"r²SCAN+rVV10": 1.38, "optB88-vdW": 1.48, "rev-vdW-DF2": 1.48}, "agreement": "The slab's 3 methods with dispersion span 0.10 eV, or 7% of r²SCAN+rVV10's value."}, {"quantity": "reaction energy with all the products on the surface, from the layer and the gas apart", "eV": {"r²SCAN+rVV10": -1.35, "optB88-vdW": -0.96, "rev-vdW-DF2": -0.74}, "agreement": "The slab's 3 methods with dispersion agree on the sign, and span 0.61 eV, or 45% of r²SCAN+rVV10's value."}], "states": [{"state": "the reaction's top", "energy_eV": 0.1, "lengths_Å": {"H251–O292": 0.99, "C241–O293": 2.14, "C241–H251": 2.07}, "height_of_its_Ru_above_the_undisturbed_layer's_highest_heavy_atom_Å": -0.1, "bonded_neighbours_Å": {"C241": "H250 1.08, C242 1.47, C240 1.50", "H251": "O292 0.99", "O292": "H251 0.99, Ru291 1.87", "O293": "Ru291 1.75"}, "bader_charges_e": {"C241": 0.0, "H251": 0.55, "O292": -0.99, "O293": -0.72}, "moments_muB": {"cell": 0.8, "C241": -0.19, "H251": 0.0, "O292": 0.02, "O293": 0.11}, "work_function_eV": 4.36, "dipole_e_Å": -1.85}, {"state": "the products on the surface", "energy_eV": -1.35, "lengths_Å": {"H251–O292": 0.98, "C241–O293": 1.4, "C241–H251": 2.62}, "height_of_its_Ru_above_the_undisturbed_layer's_highest_heavy_atom_Å": -0.6, "bonded_neighbours_Å": {"C241": "H250 1.10, O293 1.40, C242 1.52, C240 1.53", "H251": "O292 0.98", "O292": "H251 0.98, Ru291 1.89", "O293": "C241 1.40, Ru291 1.94"}, "bader_charges_e": {"C241": 0.58, "H251": 0.6, "O292": -1.04, "O293": -1.04}, "moments_muB": {"cell": 0.58, "C241": 0.0, "H251": 0.0, "O292": 0.0, "O293": 0.0}, "work_function_eV": 4.16, "dipole_e_Å": -1.66}], "positions_Å": {"the reaction's top": "C240 5.65 15.30 16.87; C241 4.49 14.58 16.26; C242 4.12 15.07 14.93; H250 4.49 13.50 16.27; H251 2.55 15.26 16.48; Ru291 1.98 14.67 18.66; O292 1.79 15.57 17.03; O293 3.48 13.98 18.05; O294 2.22 15.74 19.96; O295 0.74 13.50 18.84"}, "notes_on_the_results": {"doubts": ["Its saddle wasn't followed down to the reactants and the products."]}}], "note_on_the_rates": "They have each molecule wait as the bound ion, whose coverage isn't known. For the gas meeting an empty site, which is an upper limit, the fastest has a log10 rate of -2.3 per site per second at 150 °C in r²SCAN+rVV10.", "rates": {"celsius": [150, 250, 350], "gas_pressure_Pa": 10, "log10_collisions_with_a_site_per_second": [4.3, 4.3, 4.2], "the_whole_molecule": {"vibrations": "estimated", "entropy_of_adsorption_J_per_mol_K_at_250_C_and_1_bar": -141, "desorption": {"log10_prefactor_per_second_at_250_C": 15.4, "arrhenius_activation_energy_eV_at_250_C": {"r²SCAN+rVV10": 1.16, "rev-vdW-DF2": 0.87, "optB88-vdW": 1.1}, "log10_rate_constant_per_second": {"r²SCAN+rVV10": [1.5, 4.2, 6.0], "rev-vdW-DF2": [5.0, 7.0, 8.4], "optB88-vdW": [2.3, 4.8, 6.5], "spread": [3.5, 2.8, 2.4]}}, "log10_share_of_sites_taken_if_it_did_not_react": {"r²SCAN+rVV10": [0.0, -0.3, -1.8], "rev-vdW-DF2": [-0.8, -2.8, -4.2], "optB88-vdW": [0.0, -0.7, -2.3], "spread": [0.8, 2.5, 2.4]}}, "reactions": [{"equation": "[C₄H₆O₂]H* + RuO₄ → [C₄H₆O₂]ORuO₂(OH)*, where the inhibitor's group is in square brackets", "note": "By r²SCAN+rVV10 at 350 °C its product mostly falls back, so its rate rests on the assumed further step, and would be higher if that is quicker.", "vibrations": "estimated", "over_its_transition_state_from_the_bound_molecule": {"log10_prefactor_per_second_at_250_C": 10.8, "arrhenius_activation_energy_eV_at_250_C": {"r²SCAN+rVV10": 1.33, "rev-vdW-DF2": 1.44, "optB88-vdW": 1.44}, "log10_rate_constant_per_second": {"r²SCAN+rVV10": [-5.1, -2.1, 0.0], "rev-vdW-DF2": [-6.3, -3.1, -0.8], "optB88-vdW": [-6.4, -3.1, -0.9], "spread": [1.3, 1.0, 0.9]}}, "log10_reverse_rate_constant_per_second": {"r²SCAN+rVV10": [-4.6, -1.2, 1.1], "rev-vdW-DF2": [-2.1, 0.8, 2.8], "optB88-vdW": [-2.1, 0.8, 2.8], "spread": [2.5, 2.0, 1.7]}, "log10_rate_of_first_reaching_its_product_per_site_per_second": {"r²SCAN+rVV10": [-5.1, -2.3, -1.8], "rev-vdW-DF2": [-7.1, -5.8, -5.0], "optB88-vdW": [-6.4, -3.8, -3.1], "spread": [2.0, 3.5, 3.2]}, "log10_rate_per_site_per_second": {"r²SCAN+rVV10": [-5.1, -2.4, -2.9], "rev-vdW-DF2": [-7.1, -6.8, -7.8], "optB88-vdW": [-6.4, -4.7, -6.0], "spread": [2.0, 4.4, 4.9]}}]}}, "on_the_layer_with_one_molecule_missing": {"the_layer_alone": {"room_above_the_roomiest_site_Å": 2.3, "work_function_eV": 3.05, "dipole_e_Å": -0.55}, "binding": {"value": {"quantity": "adsorption energy of the whole precursor, which is negative where it binds", "eV": {"r²SCAN+rVV10": -5.36, "optB88-vdW": -4.59, "rev-vdW-DF2": -4.13}, "agreement": "The slab's 3 methods with dispersion agree on the sign, and span 1.23 eV, or 23% of r²SCAN+rVV10's value."}, "held_by": "bonding of its O to the face's Ti and bonding of its Ru to an inhibitor's O", "shortest_distances_Å": {"its O to the face's Ti": 1.77}, "height_of_its_Ru_above_the_undisturbed_layer's_highest_heavy_atom_Å": -3.8, "bader_charge_of_the_bound_molecule_e": -1.93}, "reactions": [{"sort": "scission of its Ru–O bond", "equation": "RuO₄ → RuO₃* + O*", "outcome": "Its products didn't keep their bonds as DFT relaxed them."}], "not_searched": ["No further reaction was searched, since in the learned potential the precursor reacts freely with the face itself."], "note_on_the_rates": "The bound precursor hardly leaves at these temperatures, so its metal is taken up however slowly it then reacts.", "rates": {"celsius": [150, 250, 350], "gas_pressure_Pa": 10, "log10_collisions_with_a_site_per_second": [4.3, 4.3, 4.2], "the_whole_molecule": {"vibrations": "estimated", "entropy_of_adsorption_J_per_mol_K_at_250_C_and_1_bar": -187, "desorption": {"log10_prefactor_per_second_at_250_C": 17.8, "arrhenius_activation_energy_eV_at_250_C": {"r²SCAN+rVV10": 5.33, "rev-vdW-DF2": 4.1, "optB88-vdW": 4.57}, "log10_rate_constant_per_second": {"r²SCAN+rVV10": [-45.7, -33.6, -25.3], "rev-vdW-DF2": [-31.1, -21.8, -15.4], "optB88-vdW": [-36.6, -26.2, -19.1], "spread": [14.6, 11.8, 9.9]}}, "log10_share_of_sites_taken_if_it_did_not_react": {"r²SCAN+rVV10": [0.0, 0.0, 0.0], "rev-vdW-DF2": [0.0, 0.0, 0.0], "optB88-vdW": [0.0, 0.0, 0.0], "spread": [0.0, 0.0, 0.0]}}}, "notes_on_the_results": {"doubts": ["No reaction with lasting products was found, which doesn't show that there is none."]}}, "run_times": ["annealing of the layer with the learned potential PET-MAD and D3(BJ) (290 atoms): 337 s on 32 vCPUs (Intel Xeon).", "search for the precursor's poses on the layer with the learned potential PET-MAD and D3(BJ), 2 runs (282 to 295 atoms): 943 to 1,253 s each on 32 vCPUs (AMD EPYC, Intel Xeon).", "search for the precursor's reaction in the layer with the learned potential PET-MAD and D3(BJ), 3 runs (282 to 295 atoms): 2,365 to 4,676 s each on 32 vCPUs (AMD EPYC, Intel Xeon).", "r²SCAN+rVV10 relaxation of a molecule in the DFT code, with the learned potential PET-MAD choosing the steps (5 atoms): 27 s on 8 vCPUs (AMD EPYC).", "r²SCAN+rVV10 single point of a molecule in the DFT code, with a search for lower electronic states (5 atoms): 35 s on 8 vCPUs (AMD EPYC).", "r²SCAN+rVV10 relaxation, with the learned potential PET-MAD choosing the steps, 6 runs (295 atoms): 255 to 958 s each on 32 vCPUs (AMD EPYC, Intel Xeon).", "anneals by molecular dynamics, and relaxations with a learned potential, and not DFT, 4 runs (282 to 295 atoms): 168 to 189 s each on one shared H100.", "r²SCAN+rVV10 single point, with a search for lower electronic states, 7 runs (282 to 295 atoms): 671 to 4,847 s each on 32 vCPUs (AMD EPYC, Intel Xeon).", "r²SCAN+rVV10 relaxation, with the learned potential PET-MAD choosing the steps, 5 runs (277 to 290 atoms): 213 to 1,886 s each on 16 vCPUs (AMD EPYC, Intel Xeon).", "r²SCAN+rVV10 single point, with a search for lower electronic states, 2 runs (277 to 290 atoms): 1,703 to 7,700 s each on 16 vCPUs (Intel Xeon).", "r²SCAN+rVV10 search for a saddle in the DFT code, with the learned potential PET-MAD choosing the steps, 3 runs (295 atoms): 732 to 3,487 s each on 32 vCPUs (AMD EPYC, Intel Xeon).", "rev-vdW-DF2 single point, with a search for lower electronic states, 2 runs (277 to 290 atoms): 1,547 to 1,605 s each on 16 vCPUs (Intel Xeon).", "optB88-vdW single point, with a search for lower electronic states, 2 runs (277 to 290 atoms): 2,147 to 2,546 s each on 16 vCPUs (Intel Xeon).", "rev-vdW-DF2 single point of a molecule in the DFT code, with a search for lower electronic states (5 atoms): 14 s on 8 vCPUs (AMD EPYC).", "optB88-vdW single point of a molecule in the DFT code, with a search for lower electronic states (5 atoms): 13 s on 8 vCPUs (AMD EPYC).", "rev-vdW-DF2 single point, with a search for lower electronic states, 4 runs (282 to 295 atoms): 487 to 2,463 s each on 32 vCPUs (AMD EPYC, Intel Xeon).", "optB88-vdW single point, with a search for lower electronic states, 4 runs (282 to 295 atoms): 394 to 817 s each on 32 vCPUs (AMD EPYC, Intel Xeon).", "annealing of the layer with the learned potential PET-MAD and D3(BJ) (277 atoms): 1,435 s on 16 vCPUs (AMD EPYC).", "a run of the DFT code that needed more memory, 3 runs (282 atoms): 379 to 3,145 s each on 16 vCPUs (AMD EPYC, Intel Xeon)."]}